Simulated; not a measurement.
{"formula": "La2PdAu2", "space_group": "C2/m", "property": "orbital make-up of the electronic states", "method": {"name": "r²SCAN, with Löwdin's projections of the states", "program": "our DFT code", "known_error": "In our tests on 61 crystals, our DFT code and VASP agreed within 0.05 eV on a centre and 1 point on a share nine times in ten, but another choice of orbitals often changes a share by 10 to 60% of itself, and typically moves a centre by 0.1 eV, or by 0.3 for an early metal's d and 0.7 for a metal's p."}, "notes": ["Our DFT code projects the states on free atoms' orbitals, made orthogonal by Löwdin's method, and our own script averages over energy, so counts and shares are approximate.", "A shell's centre is the mean energy of the middle 80% of its filled states, over all its element's atoms, and its marks are the means around their 10% and 90% points. Its count includes its share of the bonds, so a formally empty shell has one too.", "Energies are from the Fermi level, and states are counted down to −12 eV, or −17 for La 5d. A shell may have gaps between its marks, so its centre is a mean and needn't be a level. Weight in a distant band can pull a mark far out, and the centre too.", "Densities of states are of both spins, and are converged to about 5%, except beside narrow peaks and in dips. Those at the Fermi level are averaged over about 0.1 eV, so beside a steep edge they take in its tail.", "The rest of the states lies in shells that aren't named, such as most elements' outer s, or in no orbital, as between the atoms. Most metals' empty p shells aren't projected on, so their neighbours' counts and shares take in part of that weight.", "The d shell of La is wide enough to take in part of the neighbours' states, so its weight in the filled states and at the Fermi level can be too high.", "The f shell of La is empty in the free atom, so its count is mixed in from other states, and its weight in the filled states and at the Fermi level depends much on the projection.", "These states are calculated without spin–orbit coupling, which would split Au 5d."], "structure": {"cell": {"a": 11.122, "b": 4.18, "c": 11.8, "beta": 113.5}, "sites": [["La", "4i", 0.0314, 0, 0.3493], ["La", "4i", 0.1856, 0, 0.1139], ["Pd", "4i", 0.2948, 0, 0.6919], ["Au", "4i", 0.3617, 0, 0.4321], ["Au", "4i", 0.4601, 0, 0.1098]], "relaxed_in": "r²SCAN", "starting_structure": "a calculated one from the Open Quantum Materials Database"}, "values": {"filled_shells": {"La 5d": {"electrons_per_atom": 2.1, "centre_eV": -2.48, "lower_mark_eV": -5.4, "upper_mark_eV": -0.3}, "La 4f": {"electrons_per_atom": 0.2, "centre_eV": -2.47, "lower_mark_eV": -5.2, "upper_mark_eV": -0.2}, "Pd 4d": {"electrons_per_atom": 9.3, "centre_eV": -3.15, "lower_mark_eV": -5.0, "upper_mark_eV": -2.3}, "Au 5d": {"electrons_per_atom": 9.6, "centre_eV": -4.92, "lower_mark_eV": -5.6, "upper_mark_eV": -3.6}}, "states_at_the_fermi_level_per_eV_per_atom": 0.56, "mean_states_per_eV_per_atom_in_ranges_from_the_fermi_level": {"−1.5 to 0 eV": 0.45, "−0.3 to 0 eV": 0.54, "0 to 0.3 eV": 0.59, "0 to 1.5 eV": 0.96}, "shares_at_the_fermi_level_percent": {"La 5d": 60, "La 4f": 6, "Au 5d": 4, "Pd 4d": 4, "the rest": 27}, "states_at_the_fermi_level_per_eV_per_atom_of_its_element": {"La 5d": 0.84, "La 4f": 0.088, "Pd 4d": 0.098, "Au 5d": 0.049}}, "ground_state": {"method": "r²SCAN", "program": "our DFT code", "energy_above_hull_meV_per_atom": 0, "magnetic_order": "none"}, "notes_on_the_results": {"notes": ["Within 1.5 eV of the Fermi level the density of states, per eV and atom and averaged over about 0.1 eV, is highest (1.49) at +1.40 eV. Within 1.5 eV of the Fermi level it is lowest (0.28) at −1.20 eV."]}, "run_times": {"this_property": ["Our DFT code, r²SCAN single point with density of states (10 atoms, 9×9×9 k-mesh, 17×17×17 k-mesh for the density of states): 3.8 min on 16 vCPUs (AMD EPYC)."]}}